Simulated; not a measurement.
{"formula": "FeCoAs6", "space_group": "C2/m", "property": "altermagnetism and spin splitting", "method": {"name": "r²SCAN", "program": "dft", "known_error": "Its classing of a given order agreed with a second analysis for all 137 antiferromagnets in our tests, so it is as sure as the calculated order and structure."}, "notes": ["In the calculated order, spins are opposed in all of the Fe–Fe pairs at 4.12 Å and in none at 5.81 Å. The real crystal's pattern can be another.", "The remaining notes are on the crystal's structure and ground state.", "r²SCAN puts the magnetic metals Cr, Fe and Co too low in energy beside many of their compounds, so one that has been made can seem unstable, most of all where that element is among its competing phases.", "r²SCAN can give a metal moments that are too large, or that the real one lacks, and can choose the wrong order."], "caution": "Some of these results are doubtful; see the notes after them.", "structure": {"cell": {"a": 11.613, "b": 8.25, "c": 8.251, "beta": 134.68}, "sites": [["Fe", "4e", 0.25, 0.25, 0], ["Co", "4f", 0.25, 0.25, 0.5], ["As", "4i", 0.152, 0, 0.8035], ["As", "4i", 0.1606, 0, 0.5113], ["As", "8j", 0.0013, 0.3496, 0.345], ["As", "8j", 0.1504, 0.1563, 0.1523]], "relaxed_in": "r²SCAN", "starting_structure": "a calculated one from the Alexandria database"}, "values": {"is_altermagnet": false, "largest_spin_moment_within_a_sphere_μB": 1.2, "best_other_order_less_best_altermagnet_meV_per_magnetic_atom": -1.1}, "ground_state": {"method": "r²SCAN", "program": "dft", "energy_above_hull_meV_per_atom": 8, "magnetic_order": "antiferromagnetic"}, "notes_on_the_results": {"notes": ["It isn't an altermagnet, since a translation takes one spin's atoms to the other's, which makes the two spins' bands the same at every k-point. Of the orders that were searched, the best altermagnet lies within 4 meV per Fe of it, which is too close to rank. That compares the best order of each sort on the structure and k-points of the search's rougher runs, and so leaves out what each gains by relaxing.", "The remaining notes are on the crystal's structure and ground state.", "The ground state's bands, in r²SCAN, touch or overlap only slightly, and that functional can close a real gap."]}}